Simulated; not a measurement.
{"formula": "Ga7BN8", "space_group": "Cm", "property": "point defect", "of": {"defect": "Si on Ga's site", "site": ["Ga", "2a", 0.5184, 0, 0.0025]}, "method": {"name": "r²SCAN supercell at one k-point, searched from several starting structures in PBEsol, corrected for its size, and set against HSE06's band edges", "program": "VASP 6.6.1, with our DFT code for the band edges and the permittivity, and pydefect 0.10.1 for the correction", "known_error": "Twenty donors' levels were 0.15 eV from measured ones on average, but the seven deeper than 0.1 eV were 0.4 off and the worst 1.4; formation energies were 0.5 eV off for Schottky and Frenkel pairs, nearly all in halides, and a like calculation of neutral oxygen vacancies was 0.8 eV off."}, "notes": ["Only the nearest neighbours are listed, so longer bonds may be left out. An element's sites are numbered in the order in which the structure lists them. HSE06 often makes so wide a gap too narrow, by a few tenths of an eV or, in the widest, by over 2 eV, so levels may lie further from one edge or both than is given, and one just inside the true gap may be missed. The edges' error also passes into the formation energies of charged states, and of those with a shallow or localised carrier.", "The remaining notes are on the crystal's structure and ground state.", "The gap in r²SCAN is typically 20 to 30% too narrow, by our tests."], "caution": "Some of these results are doubtful; see the notes after them.", "values": {"host_band_gap_eV": 3.4, "stable_charges": [1, 0], "transition_levels": [{"charges": "+1/0", "above_valence_band_eV": 3.37, "below_conduction_band_eV": 0.03, "kind": "shallow donor"}], "formation_energy_with_fermi_level_at_valence_band_top_eV": {"+1": -2.42, "0": 0.94}, "formation_energy_with_fermi_level_in_mid_gap_eV": -0.72, "growth_for_these_energies": {"favours_the_defect": "most", "chemical_potentials_from_elements_at_0_K_eV": {"Si": -1.25, "Ga": 0.0}, "in_equilibrium_with": ["the phases into which the crystal would decompose, in its place", "elemental Ga", "solid BN from the Materials Project", "solid Si₃N₄ from the Materials Project"]}}, "structure": {"cell": {"a": 10.127, "b": 6.215, "c": 7.377, "beta": 133.1}, "sites": [["Ga", "2a", 0, 0, 0], ["Ga", "2a", 0.0972, 0, 0.6761], ["Ga", "2a", 0.5184, 0, 0.0025], ["Ga", "4b", 0.2661, 0.2506, 0.5136], ["Ga", "4b", 0.3446, 0.2446, 0.1737], ["B", "2a", 0.5934, 0, 0.6744], ["N", "2a", 0.3287, 0, 0.0038], ["N", "2a", 0.4301, 0, 0.6711], ["N", "2a", 0.792, 0, 0.9683], ["N", "2a", 0.9101, 0, 0.6752], ["N", "4b", 0.0777, 0.2775, 0.5267], ["N", "4b", 0.1548, 0.2452, 0.1754]], "relaxed_in": "r²SCAN", "starting_structure": "an ordered model of a disordered alloy, made by putting other elements into a structure from the Materials Project or the Crystallography Open Database and relaxing it with the learned potential PET-OMat"}, "ground_state": {"method": "r²SCAN", "program": "our DFT code", "energy_above_hull_meV_per_atom": 136, "magnetic_order": "none"}, "notes_on_the_results": {"notes": ["Charges from +1 to −1 were calculated, in a supercell of 64 atoms whose images lie 9.6 Å apart. There, at one mean-value k-point, away from Γ, VASP relaxed 38 defect structures with PBEsol, and then, with r²SCAN, the best at each charge that the defect held. A relaxation stops, often at its first step in the second functional, once it is predicted to gain under 4 meV more in the first or 8 meV in the second, and that gain is counted. One that runs out of steps may have up to 50 meV left. The size correction (after Kumagai and Oba) uses a static permittivity of 10.2 to 10.7 by axis. Each of three sites of Ga had its own search through the charges. The numbers here are for the site Ga3, on which the defect costs least in r²SCAN, to within 0.05 eV, at a charge of +1. Of the five sites that Ga has, only three were calculated.", "Aligned by the mean electrostatic potential, HSE06's valence-band top lies 0.57 eV below r²SCAN's, and its conduction-band bottom 0.30 eV above r²SCAN's, whose gap is 2.53 eV with the supercell's settings. Unless it is said below, a deep level stays put while those edges move, so its depth changes by that edge's shift.", "With r²SCAN, VASP also ran the states that are stable or nearly so in a larger supercell, of 128 atoms whose images lie 11.9 Å apart, but at a charge of −1, a carrier that was held in the first cell didn't stay localised there. So they all keep the first cell's energies, of which that state's is less sure than usual.", "The level (+1/0) is shallow: no deeper state of its electron was found by a search that began in PBEsol, and a hydrogen-like model with a calculated band mass of 0.23 free-electron masses binds it by roughly 0.029 eV.", "At a charge of +1, it has 4 N at 1.75 to 1.79 Å, where Ga had 4 N at 1.91 to 1.95 Å.", "These energies put the crystal 136 meV per atom above its competing phases of other formulas, so it is taken as level with them, which narrows the chemical potentials' range or fixes them.", "The levels on the other sites are only for information, and are from r²SCAN's energies, counted from HSE06's valence-band top. On Ga4 it costs 0.18 eV more in mid-gap, and has (+1/0) at 3.19 eV. On Ga5 it costs 0.30 eV more in mid-gap, and has (+1/0) at 3.21 eV.", "With the Fermi level at the valence-band top, the formation energy is 4.59 eV at a charge of −1. By these runs that charge is never stable, and in a larger cell the defect may not keep it.", "N₂ is taken as no richer than at 1000 K and 1 bar, and all else is at 0 K. With the Fermi level less than 2.42 eV above the valence-band top its energy is below zero, so it would form until it had pushed the Fermi level back. No growth is in equilibrium with so unstable a crystal. Its own atoms' chemical potentials are on average 0.14 eV higher than those that are used, and one element's may be several times that, which would shift the formation energies, but not the levels."]}, "run_times": {"this_property": ["Our DFT code, r²SCAN single point (16 atoms, 63 k-points): 9 s on 4 vCPUs (AMD EPYC 9R45).", "Our DFT code, HSE06 single point with band energies (16 atoms, 63 k-points, bands at 2 k-points): 90 s on 16 vCPUs (AMD EPYC).", "Our DFT code, r²SCAN single point with band energies (16 atoms, 108 k-points, bands at 4 k-points): 35 s on 4 vCPUs (Intel Xeon).", "Our DFT code, r²SCAN DFPT Γ-point phonons, permittivity and Born charges with their ground state (16 atoms, 100 k-points, further k-points of its own for the field's response): 64 s on 16 vCPUs (AMD EPYC).", "pydefect, finite-size charge corrections, 42 runs: 2 to 5 s each on 4 vCPUs, summing to 1.9 min.", "Its runs, timed or not, include those on the perfect crystal, and any on an element, but not those behind its hull of competing phases."]}}